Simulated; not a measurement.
{"material": "amorphous SiO₂/largely crystalline HfO₂ with an oxide layer of 50% C and 50% Sr", "family": "dipole layers between amorphous silica and largely crystalline hafnia", "design": {"dopant": "C", "codopant": "Sr", "share": 50}, "added_cations_1e14_per_cm2": {"C": 3.63, "Sr": 3.63}, "method": "Learned potentials made this structure. NEP89 quenched the two films, and PET-MAD relaxed them, and then, with every mass set to 25 u, melted the middle of the stack at 5000 K, held it at 3200 K for 4.5 ps, cooled it to 1400 K in 9 ps and then to 100 K, and relaxed it. r²SCAN at 500 eV (PAW, Γ point, dipole correction) then relaxed it for up to 12 steps, towards 0.12 eV/Å. Atoms tagged 0 stayed where the potentials put them, and those tagged 2 moved as one body. The undoped stacks' and crystalline oxides' values were calculated beforehand in the DFT code, with the same PAW files. A threshold shift is the vacuum step of a blank, which is the same stack with a layer of HfO₂, less this stack's. In trials with C alone, no chain of bonds joined the silica to the hafnia in 12 of 16 cells. The shift of such a cell is that of two separate faces with the oxide between them, and not of a bonded gate stack. About half of the carbon was free CO₂.", "check_against_measurements": "This method missed its check: for six elements, differences between mean shifts were 0.32 V off, where 0.25 was allowed and predicting no change gives 0.44. That supports a large change's direction, and not its size. The other quantities are unchecked. No measured shift was compared for C. Measured with Sr alone, in other stacks: the most negative of five caps of unknown dose (Kirsch et al., Applied Physics Letters, 2008), whose shifts were 0.25 to 0.6 V in size (Sivasubramani et al., VLSI Symposium 2007).", "limits": "There is no silicon channel, gate metal or fixed charge, and the layer was put at the interface by hand. The potentials have no explicit long-range electrostatics. PET-MAD's energies favour large dipoles more than r²SCAN's do, so it probably exaggerates differences between layers. The slab's free faces can set its gap. The melt's height is fixed by an assumed volume for each oxide, which the added thickness mostly repeats.", "note": "This is one small glass. Its step scatters from glass to glass by 0.6 to 1.2 V, depending on the layer, so only the mean of many is a prediction. A state's shares are as the DFT code divides it among the atoms, and another division would give other shares.", "zero_of_the_shifts": "The blank only adds HfO₂ to HfO₂, which should shift nothing, yet its vacuum step lies 0.26 ± 0.05 V from that of the stack with no layer, for an unknown cause. So the zero of these shifts is unsure by about that much, and those from the blank were mostly more negative than the measured ones.", "threshold_shift_of_all_cells_V": {"mean": -0.908, "standard_error": 0.102, "cells": 125, "mean_from_the_stack_with_no_layer": -0.639}, "r2SCAN": {"vacuum_step_hafnia_less_silica_eV": -3.288, "slab_gap_eV": 1.384, "highest_filled_state_shares": {"O": 0.94, "Si": 0.06, "Hf": 0.0, "Sr": 0.0, "C": 0.0}, "lowest_empty_state_shares": {"O": 0.39, "Si": 0.0, "Hf": 0.6, "Sr": 0.01, "C": 0.0}, "threshold_shift_V": 1.695, "largest_force_left_eV_per_angstrom": 0.411, "dopants": {"C": {"effective_coordination_number": 2.67, "oxygen_bond_angstrom": 1.25, "share_of_its_oxygens_on_Si": 0.18, "share_of_its_oxygens_on_Hf": 0.36}, "Sr": {"effective_coordination_number": 5.77, "oxygen_bond_angstrom": 2.532, "share_of_its_oxygens_on_Si": 0.05, "share_of_its_oxygens_on_Hf": 0.79}}, "Si_O_Si_bridges": 45, "oxygens_on_one_Si": 6, "O_O_bonds": 0}, "structure_from_the_learned_potentials": {"cell_angstrom": [10.5, 10.5, 30.0], "elements": "O O O Si O Si O Si O O O Si Si O Si O Si O O Si O O O Si Si O O O Si Si O Si O Si O Si O Si O Si O O Si O Si O O O O Si O O O O O O O O O O Si O Si O Si O O O O O Si O O O O O Hf O Hf Hf Hf Hf O O O O Hf O O Hf O O Hf O O Hf O O Hf O O O Hf O O O O Hf O Hf Hf O O O Hf O Hf O Hf O Hf O O Hf O O O O O O O O O O Hf Hf O Hf O Hf O O Hf O O O Sr Sr O C O O C O Sr Sr O C O O O O O C", "tags": "00010110010111000001011011011100011010101001101101001010110000110101000111112111221121212222221222112111212122122211121211122221211211212212211211111111111111111111", "positions_angstrom": [[5.747, 2.725, 7.841], [1.735, 3.892, 5.872], [0.318, 4.396, 8.019], [6.185, 3.211, 9.358], [6.294, 5.914, 7.701], [4.541, 4.703, 11.319], [1.443, 4.842, 13.026], [0.259, 4.372, 6.391], [9.318, 0.576, 5.61], [5.781, 5.293, 12.192], [5.131, 6.697, 5.605], [9.784, 9.859, 11.024], [0.317, 5.089, 9.513], [0.954, 3.53, 15.338], [8.843, 1.992, 6.271], [10.344, 5.91, 5.988], [7.461, 5.685, 8.803], [9.013, 8.357, 6.25], [1.593, 8.544, 7.974], [6.698, 9.223, 11.289], [6.5, 4.325, 5.65], [5.637, 9.038, 10.066], [10.13, 10.319, 12.582], [5.953, 2.95, 6.252], [1.498, 8.06, 9.522], [8.267, 5.894, 12.658], [3.918, 0.04, 8.837], [9.438, 5.268, 10.241], [2.257, 4.554, 11.644], [4.238, 8.956, 9.214], [9.634, 3.344, 5.781], [9.035, 6.769, 6.452], [1.346, 0.962, 8.643], [0.515, 3.802, 13.809], [6.433, 2.347, 13.591], [6.416, 5.857, 6.072], [0.394, 8.838, 10.454], [2.049, 9.017, 6.492], [6.42, 2.241, 10.679], [10.226, 0.905, 8.674], [7.041, 6.47, 10.183], [4.352, 7.884, 7.944], [3.193, 3.701, 6.6], [1.17, 6.501, 9.457], [6.901, 6.392, 11.774], [0.735, 9.336, 5.634], [2.983, 8.426, 10.108], [6.556, 7.896, 12.272], [9.304, 1.963, 7.84], [6.866, 1.667, 12.176], [8.743, 6.346, 8.025], [9.842, 10.011, 7.947], [3.301, 5.781, 11.262], [4.4, 3.028, 5.687], [8.279, 9.248, 10.883], [3.531, 5.275, 7.081], [5.012, 4.225, 9.86], [3.556, 3.542, 11.981], [7.236, 1.981, 5.936], [2.794, 10.474, 6.599], [9.833, 9.723, 6.347], [7.792, 6.409, 5.497], [9.749, 1.303, 13.15], [8.485, 1.784, 12.281], [3.943, 6.858, 6.707], [9.804, 0.768, 10.21], [7.516, 4.09, 9.12], [1.325, 4.116, 10.43], [2.828, 7.73, 5.894], [3.059, 2.506, 7.722], [2.815, 0.906, 7.952], [6.393, 0.085, 12.134], [1.778, 0.389, 19.822], [1.99, 5.517, 20.006], [5.57, 2.452, 20.792], [8.914, 3.187, 16.77], [0.389, 5.52, 24.073], [6.626, 10.418, 19.54], [9.02, 4.007, 18.763], [0.299, 1.679, 20.349], [2.14, 8.184, 22.968], [7.388, 5.521, 24.073], [6.22, 8.341, 17.588], [0.01, 0.147, 17.249], [7.39, 6.773, 22.489], [7.401, 2.772, 18.959], [9.138, 8.184, 22.971], [7.323, 5.371, 18.665], [7.387, 4.049, 22.685], [5.636, 2.933, 22.975], [0.388, 9.299, 22.685], [9.137, 4.373, 24.5], [7.39, 0.268, 24.079], [7.386, 1.522, 22.497], [0.232, 2.812, 18.58], [0.388, 0.267, 24.079], [5.643, 9.621, 24.5], [2.138, 4.371, 24.502], [5.695, 3.999, 19.194], [2.126, 2.7, 20.876], [7.391, 9.302, 22.682], [4.425, 5.458, 18.644], [5.281, 9.09, 19.045], [3.474, 7.863, 18.626], [5.633, 1.565, 24.451], [9.035, 7.852, 20.826], [2.137, 6.813, 24.44], [0.479, 6.819, 20.407], [5.638, 6.816, 24.442], [3.887, 5.52, 24.071], [7.542, 6.453, 20.451], [3.885, 4.047, 22.682], [9.136, 9.619, 24.503], [9.14, 1.563, 24.451], [1.865, 10.38, 17.897], [9.272, 0.458, 19.918], [7.323, 2.642, 15.489], [2.136, 1.561, 24.453], [0.062, 2.036, 16.459], [5.636, 4.375, 24.497], [3.669, 1.598, 20.255], [3.99, 0.147, 18.708], [0.451, 2.406, 12.976], [2.136, 2.93, 22.978], [0.388, 6.772, 22.487], [3.889, 6.773, 22.487], [2.141, 9.618, 24.498], [5.596, 7.867, 20.632], [9.141, 6.814, 24.445], [9.145, 2.871, 20.84], [2.16, 7.889, 20.896], [0.388, 1.52, 22.496], [5.958, 3.624, 16.586], [10.195, 5.536, 17.695], [9.136, 2.932, 22.976], [3.789, 6.416, 20.319], [3.885, 1.522, 22.495], [5.641, 8.184, 22.968], [9.328, 5.422, 20.26], [3.89, 0.268, 24.078], [3.893, 9.3, 22.684], [4.017, 2.85, 18.774], [7.572, 1.403, 20.413], [0.388, 4.047, 22.685], [0.243, 7.562, 18.445], [2.123, 1.543, 16.917], [8.27, 9.787, 17.601], [6.258, 6.121, 16.515], [5.74, 5.272, 20.784], [8.378, 5.134, 13.7], [3.075, 6.651, 16.741], [2.655, 8.824, 16.815], [9.949, 6.82, 17.689], [3.903, 0.496, 14.45], [4.618, 1.543, 16.689], [2.26, 4.442, 17.822], [9.462, 4.426, 13.824], [3.63, 0.164, 13.364], [7.506, 5.036, 14.592], [9.008, 7.334, 17.053], [6.934, 0.97, 16.301], [9.452, 1.419, 14.777], [3.33, 10.316, 12.313], [3.067, 7.716, 17.354]]}, "structure_after_r2SCAN": {"cell_angstrom": [10.5, 10.5, 30.0], "elements": "O O O Si O Si O Si O O O Si Si O Si O Si O O Si O O O Si Si O O O Si Si O Si O Si O Si O Si O Si O O Si O Si O O O O Si O O O O O O O O O O Si O Si O Si O O O O O Si O O O O O Hf O Hf Hf Hf Hf O O O O Hf O O Hf O O Hf O O Hf O O Hf O O O Hf O O O O Hf O Hf Hf O O O Hf O Hf O Hf O Hf O O Hf O O O O O O O O O O Hf Hf O Hf O Hf O O Hf O O O Sr Sr O C O O C O Sr Sr O C O O O O O C", "tags": "00010110010111000001011011011100011010101001101101001010110000110101000111112111221121212222221222112111212122122211121211122221211211212212211211111111111111111111", "positions_angstrom": [[5.747, 2.725, 7.841], [1.735, 3.892, 5.872], [0.318, 4.396, 8.019], [6.129, 3.28, 9.3], [6.294, 5.914, 7.701], [4.434, 4.734, 11.251], [1.354, 4.624, 13.03], [0.259, 4.372, 6.391], [9.318, 0.576, 5.61], [5.638, 5.341, 12.165], [5.131, 6.697, 5.605], [9.68, 9.741, 10.891], [0.244, 5.09, 9.508], [0.599, 3.256, 15.178], [8.843, 1.992, 6.271], [10.344, 5.91, 5.988], [7.461, 5.685, 8.803], [9.013, 8.357, 6.25], [1.593, 8.544, 7.974], [6.629, 9.156, 11.173], [6.5, 4.325, 5.65], [5.589, 8.958, 9.975], [9.853, 10.184, 12.472], [5.953, 2.95, 6.252], [1.482, 8.009, 9.499], [8.1, 5.9, 12.688], [3.918, 0.04, 8.837], [9.402, 5.312, 10.258], [2.161, 4.49, 11.615], [4.181, 8.948, 9.178], [9.634, 3.344, 5.781], [9.035, 6.769, 6.452], [1.346, 0.962, 8.643], [0.263, 3.632, 13.649], [6.055, 2.266, 13.29], [6.416, 5.857, 6.072], [0.336, 8.746, 10.412], [2.049, 9.017, 6.492], [6.171, 2.172, 10.49], [10.226, 0.905, 8.674], [6.977, 6.459, 10.164], [4.352, 7.884, 7.944], [3.193, 3.701, 6.6], [1.187, 6.452, 9.417], [6.809, 6.39, 11.739], [0.735, 9.336, 5.634], [2.95, 8.418, 10.11], [6.485, 7.898, 12.229], [9.304, 1.963, 7.84], [6.615, 1.592, 11.935], [8.743, 6.346, 8.025], [9.842, 10.011, 7.947], [3.16, 5.767, 11.296], [4.4, 3.028, 5.687], [8.177, 9.171, 10.691], [3.531, 5.275, 7.081], [4.981, 4.334, 9.802], [3.502, 3.512, 11.88], [7.236, 1.981, 5.936], [2.794, 10.474, 6.599], [9.833, 9.723, 6.347], [7.792, 6.409, 5.497], [9.414, 1.189, 12.887], [8.221, 1.785, 12.012], [3.943, 6.858, 6.707], [9.785, 0.706, 10.196], [7.516, 4.09, 9.12], [1.234, 4.062, 10.412], [2.828, 7.73, 5.894], [3.059, 2.506, 7.722], [2.815, 0.906, 7.952], [6.258, 0.005, 11.988], [1.159, -0.118, 19.212], [1.381, 5.084, 19.368], [4.88, 2.025, 20.051], [8.424, 2.954, 16.299], [-0.306, 5.074, 23.331], [5.942, 9.98, 18.821], [8.381, 3.624, 18.253], [-0.361, 1.15, 19.644], [1.445, 7.738, 22.226], [6.693, 5.075, 23.331], [5.592, 7.91, 16.865], [-0.666, -0.206, 16.86], [6.695, 6.327, 21.747], [6.77, 2.378, 18.291], [8.443, 7.738, 22.229], [6.735, 4.976, 17.966], [6.692, 3.603, 21.943], [4.94, 2.487, 22.233], [-0.307, 8.853, 21.943], [8.442, 3.927, 23.758], [6.695, -0.178, 23.337], [6.691, 1.076, 21.755], [-0.329, 2.472, 18.04], [-0.306, -0.179, 23.337], [4.948, 9.175, 23.758], [1.443, 3.925, 23.761], [5.031, 3.567, 18.401], [1.444, 2.244, 20.157], [6.696, 8.856, 21.94], [3.798, 5.103, 17.897], [4.615, 8.67, 18.291], [2.768, 7.484, 17.818], [4.938, 1.119, 23.709], [8.359, 7.448, 20.037], [1.442, 6.367, 23.699], [-0.177, 6.369, 19.652], [4.943, 6.37, 23.701], [3.192, 5.074, 23.329], [6.864, 6.049, 19.718], [3.19, 3.601, 21.941], [8.441, 9.173, 23.761], [8.445, 1.117, 23.709], [1.184, 9.72, 17.319], [8.56, -0.012, 19.273], [6.806, 2.375, 15.17], [1.441, 1.115, 23.712], [-0.428, 1.653, 16.087], [4.941, 3.929, 23.755], [2.985, 1.179, 19.507], [3.321, -0.289, 17.991], [0.162, 2.244, 12.815], [1.441, 2.484, 22.236], [-0.307, 6.326, 21.746], [3.194, 6.327, 21.746], [1.446, 9.172, 23.756], [4.861, 7.489, 19.914], [8.446, 6.368, 23.703], [8.488, 2.402, 20.128], [1.477, 7.469, 20.16], [-0.307, 1.074, 21.754], [5.287, 3.292, 16.147], [9.736, 5.472, 17.5], [8.441, 2.486, 22.235], [3.154, 6.012, 19.604], [3.19, 1.075, 21.754], [4.946, 7.738, 22.227], [8.595, 4.975, 19.786], [3.196, -0.178, 23.336], [3.198, 8.854, 21.942], [3.328, 2.444, 18.03], [6.877, 0.963, 19.692], [-0.307, 3.601, 21.944], [-0.148, 7.543, 17.789], [1.498, 0.879, 16.305], [7.619, 9.379, 16.868], [5.381, 5.749, 15.811], [5.045, 4.865, 20.028], [8.165, 4.969, 13.584], [2.596, 6.262, 15.895], [2.118, 8.428, 15.927], [9.566, 6.722, 17.101], [2.993, 0.918, 13.527], [3.893, 1.128, 15.891], [1.674, 4.135, 17.169], [9.278, 4.331, 13.664], [2.713, 0.808, 12.395], [7.224, 4.701, 14.358], [8.731, 7.089, 16.272], [6.305, 0.663, 15.838], [8.923, 1.213, 14.45], [2.408, 11.16, 11.3], [2.502, 7.337, 16.495]]}, "run_times": ["melt and quench of 2 cells with the learned potential PET-MAD, 64 runs (164 atoms): 3,120 to 6,365 s each on 4 vCPUs (AMD EPYC, Intel Xeon).", "r²SCAN relaxation, 126 runs (164 atoms): 110 to 1,113 s each on 16 vCPUs (AMD EPYC, Intel Xeon).", "HSE06 single point, 4 runs (164 atoms): 417 to 576 s each on 16 vCPUs (AMD EPYC)."]}